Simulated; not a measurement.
{"fragment": "CH3CH2CH3", "formula": "C3H8", "face": "Mo(111)", "about": "Part of a network of reactions for the thermal atomic layer deposition of Mo on itself. The slab was cut from the crystal at rev-vdW-DF2's lattice (a = 3.149 Å), and is 9.7 Å thick, with its lowest 50% of atoms held. In rev-vdW-DF2 its surface energy is 8% above that of the lowest face that was tried, (110). In rev-vdW-DF2's tests of this slab with Cl, CO and an adatom, a finer k-mesh than the energies' moved an energy of adsorption by up to 0.03 eV (1.5%), a wider cell (where the site was the same) by 0.010 eV (0.6%), and more held layers by 0.06 eV (3.7%), where the percentages are of those energies' mean size.", "method": "Plane-wave PAW DFT. rev-vdW-DF2 made the structures and vibrations, from starts that learned potentials proposed, and r²SCAN+rVV10, optB88-vdW and RPBE are single points on those structures. optB88-vdW is close kin to rev-vdW-DF2, so their agreement shows little, and RPBE has no dispersion, so it binds large fragments too weakly. A star marks what is adsorbed. Each fragment is alone in its cell on a clean face, where a film that grows is crowded and rough. Energies are electronic, with no zero-point energy unless they say so. The slab is Mo84, with its lowest 42 atoms held, in a cell of 1.20 nm² by 27.5 Å, with a dipole correction. Its k-mesh is 2×2 shifted for structures and 3×3 shifted for energies, which are extrapolated from a Gaussian smearing of 0.2 eV. Each energy had a search for lower electronic states. rev-vdW-DF2's also tested for a magnet, and the other methods have spin only where it found one. Free molecules and solids were relaxed in rev-vdW-DF2 too, in cells and meshes of their own, and each method has one cutoff for them and the slab. Atoms count as bonded within 1.22 times the sum of their covalent radii plus 0.1 Å, and hollows of different stacking aren't told apart. Wavenumbers are with the slab held still, so by the reduced mass the stretch of a bond to one of its atoms is too low, by up to about half where that atom is much the lighter.", "search": "The learned potential PET-MAD relaxed 112 starts, which were made by docking it at random sites. It then tried 64 changes to the lowest. Another learned potential relaxed 144 more starts. DFT relaxed 5 of the proposed structures.", "known_errors": ["Against 9 binding energies of H, O and small molecules on Ru, Rh and Ir, derived from measurements, the mean absolute error was 0.33 eV (29% of the mean size) in rev-vdW-DF2, 0.49 (43%) in r²SCAN+rVV10, 0.33 (29%) in optB88-vdW and 0.29 (25%) in RPBE. In rev-vdW-DF2, all of them were too strong. RPBE's error is mostly that of NH₃ and two alkanes, which it binds too weakly or not at all. In rev-vdW-DF2, 7 differences between them of over 0.2 eV (0.61 on average) were 25% off, and 100% had the right sign. So rev-vdW-DF2 missed our pass mark (0.2 eV and 25%, with differences under 50% off and 85% right in sign). Trends between faces are barely tested. No measured case had a halogen, a precursor or a large ligand, or was on Mo or a compound.", "A random 75 early fragments were searched again, about three times as hard and from another seed. In rev-vdW-DF2 that found a state over 0.1 eV lower (3% of a mean formation energy) in 6 of them, by at most 0.8 eV. The larger ones among them had had about 50 to 65 starts on PET-MAD, where later ones have 112."], "adsorption_energy_eV": {"reaction": "CH3CH2CH3(g) → CH3CH2CH3*", "rev-vdW-DF2": -0.4, "r²SCAN+rVV10": -0.52, "optB88-vdW": -0.45, "RPBE": 0.16, "range": "0.68 eV, 178% of their mean size (0.12 eV without RPBE)", "signs": "differ, but only by RPBE's"}, "formation_energy_eV": {"reaction": "3 CH4(g) → CH3CH2CH3* + 2 H2(g)", "rev-vdW-DF2": 0.93, "r²SCAN+rVV10": 0.99, "optB88-vdW": 0.89, "RPBE": 1.76, "range": "0.87 eV, 76% of their mean size (0.10 eV without RPBE)", "signs": "agree"}, "desorption": {"about": "Whole, by detailed balance with an ideal gas, assuming that every collision sticks with no barrier, on 15 sites a nm². It may react sooner. The adsorbate's atoms vibrate harmonically on a rigid slab, with imaginary modes and those under 50 cm⁻¹ raised to that, which understates the entropy of what is loosely bound.", "°C": [200, 300, 400], "rev-vdW-DF2_zero_point_change_on_adsorbing_eV": 0.0, "free_energy_of_adsorption_at_10_Pa_eV": {"rev-vdW-DF2": [0.7, 0.92, 1.13], "r²SCAN+rVV10": [0.58, 0.8, 1.02], "optB88-vdW": [0.65, 0.87, 1.09]}, "log10_rate_constant_per_s": {"rev-vdW-DF2": [11.5, 12.1, 12.5], "r²SCAN+rVV10": [10.3, 11.1, 11.6], "optB88-vdW": [11.0, 11.7, 12.2], "range": [1.2, 1.0, 0.9]}, "unbound_at_this_structure_or_too_weakly_bound_for_a_rate_in": ["RPBE"]}, "in_rev-vdW-DF2": {"bonded": "C to 1 Mo", "bonds_to_the_slab_Å": {"C5–Mo(s)": [2.69]}, "own_bonds_Å": {"C1–C5": 1.52, "C5–C8": 1.52}, "bader_charge_e": -0.05, "bader_charges_e": {"C1": 0.03, "C5": -0.01, "C8": 0.02}, "work_function_eV": {"clean": 4.27, "with_it": 3.88}, "d_band_centre_of_the_bonded_atoms_when_clean_eV": -0.09, "largest_move_of_a_slab_atom_Å": 0.05, "wavenumbers_cm-1": "28 44 47 72 105 180 207 287 366 828 858 894 899 1035 1145 1190 1249 1250 1349 1371 1430 1434 1442 1450 1479 2677 2715 2932 2934 2997 2998 3002 3005", "poses_and_their_eV_above_it_on_the_structures_mesh": [["C to 1 Mo", 0.0], ["no bond to the slab", 0.02], ["no bond to the slab", 0.05]], "structure_Å": "C1 0.00 0.00 3.53; H2 -0.59 -0.68 2.90; H3 -0.69 0.53 4.20; H4 0.68 -0.60 4.15; C5 0.79 0.99 2.68; H6 1.46 0.39 2.02; H7 0.05 1.56 2.06; C8 1.63 1.98 3.48; H9 2.37 1.45 4.10; H10 0.99 2.58 4.15; H11 2.18 2.67 2.83; Mo(s) 1.07 1.41 0.04"}, "run_times": ["a search for a fragment's poses with the learned potential PET-MAD (95 atoms): 601 s on 16 vCPUs (AMD EPYC).", "relaxations with a learned potential, and not DFT (95 atoms): 18 s on one shared H100.", "rev-vdW-DF2 relaxation of a slab, 6 runs (84 to 95 atoms): 71 to 760 s each on 16 vCPUs (AMD EPYC, Intel Xeon).", "rev-vdW-DF2 single point on a slab, with a search for lower electronic states, 4 runs (84 to 95 atoms): 73 to 694 s each on 16 vCPUs (AMD EPYC, Intel Xeon).", "r²SCAN+rVV10 single point on a slab, with a search for lower electronic states, 2 runs (84 to 95 atoms): 220 to 291 s each on 16 vCPUs (AMD EPYC).", "optB88-vdW single point on a slab, with a search for lower electronic states, 2 runs (84 to 95 atoms): 70 to 84 s each on 16 vCPUs (AMD EPYC).", "RPBE single point on a slab, with a search for lower electronic states, 2 runs (84 to 95 atoms): 80 to 82 s each on 16 vCPUs (AMD EPYC).", "rev-vdW-DF2 force constants of an adsorbate by finite differences in the DFT code, 2 runs (95 atoms): 1,950 to 2,929 s each on 16 vCPUs (Intel Xeon)."]}